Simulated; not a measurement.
{"formula": "CrFe2Rh", "space_group": "I-4m2", "property": "magnetic moments under pressure", "method": {"name": "r²SCAN, from cells of slightly less and more volume with the shape and atoms relaxed, at 0 K", "program": "dft", "known_error": "In our tests of r²SCAN on three strongly magnetic metals, the net moment's fall with pressure was within 12% of the measured one in two of them, but three times too small in YFe₂, and in 29 crystals whose d ln m/d ln V was 1 or more, another meta-GGA found no magnetic order in half, and typically differed by a factor of two in the rest."}, "notes": ["The remaining notes are on the crystal's structure and ground state.", "r²SCAN puts the magnetic metals Cr, Fe and Co too low in energy beside many of their compounds, so one that has been made can seem unstable, most of all where that element is among its competing phases.", "r²SCAN can give a metal moments that are too large, or that the real one lacks, and can choose the wrong order."], "structure": {"cell": {"a": 3.702, "c": 7.578}, "sites": [["Cr", "2a", 0, 0, 0], ["Fe", "2b", 0, 0, 0.5], ["Fe", "2c", 0, 0.5, 0.25], ["Rh", "2d", 0, 0.5, 0.75]], "relaxed_in": "r²SCAN", "starting_structure": "a calculated one from the Alexandria database"}, "values": {"log_moment_slope_with_log_volume": 0.87, "hydrostatic_bulk_modulus_GPa": 162}, "ground_state": {"method": "r²SCAN", "program": "dft", "energy_above_hull_meV_per_atom": 110, "magnetic_order": "ferrimagnetic"}, "notes_on_the_results": {"notes": ["With 2% less and more volume (steps of 0.02 in ln V), and the shape and atoms relaxed, in the same magnetic order, the pressure changes by +3.38 and −3.10 GPa, which is a bulk modulus of 162 GPa. Each 1% of volume changes a by 0.33% and c by 0.35%.", "The integral of the spin density's size, which is 2.51 μB per atom, changes by −1.78% when squeezed and by +1.69% when stretched, so d ln m/d ln V is 0.87. The net moment changes by +0.006 and −0.006 μB per formula unit."]}, "run_times": {"this_property": ["r²SCAN relaxation in a fixed cell, 5 runs (4 atoms, 3,888 k-points, spin-polarised, 1 step): 19 to 23 s each on 16 vCPUs (Intel Xeon), summing to 1.8 min."]}}